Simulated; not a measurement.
{"formula": "AcBi3S6", "space_group": "P2_1/m", "property": "point defect", "of": {"defect": "Bi on S's site", "site": ["S", "2e", 0.0996, 0.25, 0.9259]}, "method": {"name": "DD-RSH-CAM supercell at one k-point, with the atoms held where r²SCAN+rVV10 left them after a search in PBEsol, and corrected for its size", "program": "VASP 6.6.1, with our DFT code for the band gap and the permittivities, and pydefect 0.10.1 for the correction", "known_error": "This sort of defect wasn't checked systematically, but donors' levels deeper than 0.1 eV were 0.4 eV from measured ones on average, and anion vacancies' 0.2 eV."}, "notes": ["VASP then ran DD-RSH-CAM on six of the defect's structures and on the perfect cell, with the atoms held. Those are the states that were stable in r²SCAN or might become so, and the hybrid hasn't tested any other charge. The valence-band top is the perfect cell's highest level, moved by r²SCAN's step from its k-point to the true top, and the gap of 2.1 eV is DD-RSH-CAM's by our DFT code. These values leave out spin–orbit coupling, which narrows the ground state's gap by 0.62 eV. DD-RSH-CAM's share of exact exchange falls from 100% at short range to 11% at long range, which is the inverse of the crystal's electronic permittivity, and is half way between at 0.4 Å.", "The remaining notes are on the crystal's structure and ground state.", "Without spin–orbit coupling, the gap in r²SCAN+rVV10 of a compound of Pb, Bi or Po can be far wider than the real one, as it is in PbTe and Bi₂Te₃.", "With spin–orbit coupling a gap in r²SCAN+rVV10 is usually too narrow, so it needn't be nearer the real one than the gap without."], "caution": "Some of these results are doubtful; see the notes after them.", "structure": {"cell": {"a": 11.604, "b": 4.088, "c": 11.766, "beta": 107.63}, "sites": [["Bi", "2e", 0.0551, 0.25, 0.1645], ["Bi", "2e", 0.3445, 0.25, 0.9042], ["Bi", "2e", 0.814, 0.25, 0.5206], ["Ac", "2e", 0.4545, 0.25, 0.3059], ["S", "2e", 0.0256, 0.25, 0.3835], ["S", "2e", 0.0996, 0.25, 0.9259], ["S", "2e", 0.3816, 0.25, 0.5353], ["S", "2e", 0.5745, 0.25, 0.8969], ["S", "2e", 0.6994, 0.25, 0.2486], ["S", "2e", 0.7572, 0.25, 0.7247]], "relaxed_in": "r²SCAN+rVV10", "starting_structure": "a calculated one from the Open Quantum Materials Database"}, "values": {"host_band_gap_eV": 2.1, "stable_charges": [3, 0, -1], "further_charges_may_be_stable": true, "transition_levels": [{"charges": "+3/0", "above_valence_band_eV": 0.7, "below_conduction_band_eV": 1.39}, {"charges": "0/-1", "above_valence_band_eV": 0.82, "below_conduction_band_eV": 1.27}]}, "ground_state": {"method": "r²SCAN+rVV10", "program": "our DFT code", "energy_above_hull_meV_per_atom": 0, "magnetic_order": "none"}, "notes_on_the_results": {"notes": ["Charges from +3 to −1 were calculated, in a supercell of 60 atoms whose images lie 11.6 Å apart. There, at one mean-value k-point, away from Γ, VASP relaxed 19 defect structures with PBEsol, and then, with r²SCAN+rVV10, the best at each charge that the defect held. A relaxation stops, often at its first step in the second functional, once it is predicted to gain under 4 meV more in the first or 8 meV in the second, and that gain is counted. One that runs out of steps may have up to 50 meV left. The size correction (after Kumagai and Oba) uses a static permittivity of 22 to 51 by axis. Of three sites it is on the one that is lowest at a charge of −1, by 0.78 and 0.86 eV in PBEsol. Its other charges were started only there, and on another site its levels may differ. Of the six sites that S has, only three were calculated.", "As the Fermi level rises through the gap, the defect's charge goes from +3 to 0, then −1. (+3/0) lies 0.70 eV above the valence-band top and 1.39 eV below the conduction-band bottom. It takes more than one electron at once (negative U), and there the charge +2 lies 0.27 eV higher and +1 lies 0.03 eV higher. (0/−1) lies 0.82 eV above the valence-band top and 1.27 eV below the conduction-band bottom.", "Counting from the valence-band top, the study from r²SCAN+rVV10's energies, in HSE06's gap of 2.0 eV, has (+3/0) at 0.68 eV; (0/−1) at 0.85 eV. That puts (+3/0) 1.36 eV and (0/−1) 1.19 eV below HSE06's conduction-band bottom.", "At a charge of −1, it has 4 Bi at 2.98 to 3.05 Å, where S had 4 Bi at 2.72 to 3.00 Å, and lies 0.3 Å off the site. At a charge of 0, with one unpaired electron and 49% of the atoms' spin on one Bi, it has 4 Bi at 3.01 to 3.16 Å, where S had 4 Bi at 2.72 to 3.00 Å, and lies 0.4 Å off the site. At a charge of +3, it has 3 S at 2.55 to 2.66 Å, where S had 4 Bi at 2.72 to 3.00 Å (of which 4 Bi are now 3.36 to 4.53 Å away), and lies 2.2 Å off the site.", "At a charge of +3 it has moved so far that it is really an interstitial beside a vacancy. Only the nearest neighbours are listed, so longer bonds may be left out."]}, "run_times": {"this_property": ["Our DFT code, r²SCAN DFPT permittivity and Born charges with their ground state, 2 runs (20 atoms): 13 min (36 k-points, 144-point k-mesh for the field's response in a reduced basis) and 20 min (120 k-points, 384-point k-mesh for the field's response in a reduced basis) on 16 vCPUs (Intel Xeon).", "Our DFT code, RPA@r²SCAN dielectric matrix at one q-point with its ground state (20 atoms, 2 k-points, 2,219 empty bands, 100 eV screening cutoff): 94 s on 16 vCPUs (AMD EPYC).", "Our DFT code, DD-RSH-CAM single point (20 atoms, 15 k-points): 3.0 min on 16 vCPUs (Intel Xeon).", "Our DFT code, DD-RSH-CAM's screened stand-in single point with band energies (20 atoms, 15 k-points, bands at 3 k-points): 3.7 min on 32 vCPUs (Intel Xeon).", "Our DFT code, r²SCAN single point, 2 runs (20 atoms): 63 s (18 k-points) and 72 s (84 k-points) on 4 vCPUs (Intel Xeon).", "Our DFT code, r²SCAN single point with band energies, 3 runs (20 atoms, 18 k-points): from 47 s (bands at 35 k-points) to 75 s (bands at 67 k-points) on 4 vCPUs (Intel Xeon), summing to 3.2 min.", "Our DFT code, r²SCAN single point with band energies (20 atoms, 48 k-points, bands at 4 k-points): 26 s on 16 vCPUs (Intel Xeon).", "Our DFT code, HSE06 single point with band energies (20 atoms, 15 k-points, bands at 3 k-points): 1.9 min on 32 vCPUs (Intel Xeon).", "Our DFT code, r²SCAN DFPT Γ-point phonons, permittivity and Born charges with their ground state (20 atoms, 36 k-points, 144-point k-mesh for the field's response in a reduced basis): 36 min on 16 vCPUs (Intel Xeon).", "pydefect, finite-size charge corrections, 30 runs: 2 to 3 s each on 4 vCPUs (AMD EPYC), summing to 71 s.", "Its runs, timed or not, include those on the perfect crystal, and the semilocal search for the defect's structures."]}}